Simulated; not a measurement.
{"formula": "Nd2AlO3N", "space_group": "I4mm", "property": "phonon spectrum", "method": {"name": "harmonic phonons by finite displacements in r²SCAN", "program": "Our DFT code for the forces and phonopy 4.13 for the interpolation, with our own scripts for the force constants and sums", "known_error": "In our tests of r²SCAN on insulators without moments, the highest optical frequency at Γ, without any longitudinal shift, was typically 1.3% from the measured one (91 crystals) and the entropy at 298 K 1.2% (62), with nine in ten within about 6 and 4%, but one soft polar mode was 30% too low."}, "notes": ["The force constants are from frozen waves at 9 distinct wavevectors, on a superlattice that is at least 10 Å across.", "The LO–TO splitting is from Born charges and ε∞ found by perturbation theory in our DFT code with r²SCAN.", "The optical frequencies at Γ are without the shift of the longitudinal modes.", "The sums over the modes are given whether or not the crystal survives to each temperature, and leave out anharmonicity and thermal expansion.", "The sums also lack the part of the 4f electrons that are held in the core.", "An instability between the calculated wavevectors could be missed, as could a weak one to a uniform strain.", "The Debye temperature is that of a Debye spectrum with the same mean frequency, and can lie far from the usual one, which rests on the sound waves.", "The dispersion's lines are in the reciprocal axes of the conventional cell, and run from Γ up to the wave that doubles the primitive cell. A point with * is interpolated, which is least sure for the lowest branches, and can make a real mode imaginary. At ζ = 0 the longitudinal modes have their shift for that direction.", "Wavevectors q are in the reciprocal axes of the conventional cell.", "Our tests of these vibrations against measurement had no crystal with a partly filled 4f shell in the core.", "The remaining notes are on the crystal's structure and ground state.", "Nd is calculated as trivalent, with its 4f electrons held in the core, so their moment and levels are left out. Its PAW file is pslibrary's, regenerated with an added f projector that was set by agreement with VASP.", "The gap in r²SCAN is typically 20 to 30% too narrow, by our tests."], "values": {"has_imaginary_modes": false, "highest_frequency_cm-1": 783, "optical_frequencies_at_gamma_cm-1": [110, 110, 191, 191, 217, 251, 288, 304, 304, 320, 320, 348, 454, 454, 533, 632, 712, 712], "highest_longitudinal_frequency_at_gamma_cm-1": 751, "frequencies_at_zone_boundary_cm-1": {"q = (0, 0, 1)": [87, 87, 94, 94, 144, 172, 197, 197, 251, 270, 270, 339, 339, 342, 455, 455, 484, 614, 679, 712, 712], "q = (1/2, 0, 1/2)": [97, 102, 112, 131, 162, 189, 244, 271, 279, 306, 352, 395, 404, 415, 426, 461, 517, 563, 635, 702, 715], "q = (1/2, 1/2, 0)": [104, 123, 134, 138, 139, 161, 175, 187, 255, 283, 297, 358, 427, 440, 454, 518, 526, 557, 560, 580, 780]}, "dispersion_cm-1": {"(ζ, 0, 0)": {"ζ = 0": [0, 0, 0, 110, 110, 191, 217, 251, 288, 295, 304, 306, 320, 341, 348, 454, 533, 580, 632, 712, 751], "ζ = 1/4*": [75, 89, 107, 119, 136, 191, 221, 227, 294, 298, 336, 354, 357, 371, 425, 449, 504, 589, 619, 709, 739], "ζ = 1/2": [98, 102, 108, 144, 149, 204, 226, 270, 279, 320, 352, 391, 396, 415, 426, 473, 506, 570, 633, 702, 715], "ζ = 3/4*": [83, 94, 103, 113, 174, 179, 211, 237, 267, 296, 302, 362, 369, 375, 449, 456, 536, 564, 616, 707, 745], "ζ = 1": [87, 87, 94, 94, 144, 172, 197, 197, 251, 270, 270, 339, 339, 342, 455, 455, 484, 614, 679, 712, 712]}, "(ζ, ζ, 0)": {"ζ = 0": [0, 0, 0, 110, 110, 191, 217, 251, 288, 295, 304, 306, 320, 341, 348, 454, 533, 580, 632, 712, 751], "ζ = 1/8*": [59, 64, 100, 109, 116, 199, 203, 237, 286, 291, 311, 330, 344, 374, 384, 463, 517, 584, 622, 691, 762], "ζ = 1/4*": [102, 108, 116, 125, 138, 184, 226, 228, 271, 297, 298, 361, 397, 423, 435, 490, 491, 575, 608, 635, 778], "ζ = 3/8*": [117, 120, 131, 134, 136, 174, 200, 231, 250, 289, 290, 367, 408, 446, 464, 504, 521, 550, 570, 598, 782], "ζ = 1/2": [104, 123, 134, 138, 139, 161, 175, 187, 255, 283, 297, 358, 427, 440, 454, 518, 526, 557, 560, 580, 780]}, "(0, 0, ζ)": {"ζ = 0": [0, 0, 0, 110, 110, 191, 191, 219, 260, 304, 304, 320, 320, 348, 454, 454, 491, 607, 686, 712, 712], "ζ = 1/4*": [28, 28, 44, 109, 109, 192, 192, 216, 258, 296, 296, 325, 325, 348, 454, 454, 490, 608, 685, 712, 712], "ζ = 1/2": [54, 54, 85, 106, 106, 194, 194, 205, 255, 284, 284, 333, 333, 345, 454, 454, 487, 610, 682, 712, 712], "ζ = 3/4*": [75, 75, 101, 101, 122, 187, 196, 196, 252, 274, 274, 337, 337, 343, 454, 454, 485, 613, 680, 712, 712], "ζ = 1": [87, 87, 94, 94, 144, 172, 197, 197, 251, 270, 270, 339, 339, 342, 455, 455, 484, 614, 679, 712, 712]}}, "density_of_states": {"bin_width_cm-1": 40, "percent_of_modes": [0, 1, 13, 8, 7, 7, 6, 8, 6, 6, 5, 8, 5, 4, 4, 5, 1, 2, 2, 3]}, "mean_frequency_cm-1": 347, "mean_frequency_by_element_cm-1": {"Nd": 143, "Al": 423, "O": 426, "N": 441}, "debye_temperature_of_the_mean_frequency_K": 666, "widest_gap_cm-1": 0, "zero_point_energy_meV_per_atom": 64.5, "vibrational_free_energy_meV_per_atom": {"50 K": 64, "100 K": 63, "200 K": 54, "298 K": 37, "600 K": -51, "1000 K": -223}, "vibrational_entropy_J_per_K_mol_atoms": {"50 K": 1.2, "100 K": 4.8, "200 K": 12.9, "298 K": 19.9, "600 K": 35.0, "1000 K": 47.2}, "isochoric_heat_capacity_J_per_K_mol_atoms": {"50 K": 3.0, "100 K": 8.1, "200 K": 15.4, "298 K": 19.3, "600 K": 23.2, "1000 K": 24.3}, "isochoric_specific_heat_at_298_K_J_per_g_K": 0.358, "mean_on_site_force_constant_N_per_m": {"Nd": 211, "Al": 324, "O": 200, "N": 178}, "rms_displacement_along_one_axis_at_298_K_Å": {"Nd": 0.061, "Al": 0.061, "O": 0.074, "N": 0.073}, "rms_displacement_along_one_axis_at_0_K_Å": {"Nd": 0.031, "Al": 0.043, "O": 0.055, "N": 0.056}, "rms_displacement_by_axis_at_298_K_Å": {"Nd": {"c": 0.055, "perpendicular to c": 0.063}, "Al": {"c": 0.077, "perpendicular to c": 0.052}, "O": {"c": 0.078, "perpendicular to c": 0.072}, "N": {"c": 0.06, "perpendicular to c": 0.079}}}, "structure": {"cell": {"a": 3.711, "c": 12.541}, "sites": [["Nd", "2a", 0, 0, 0], ["Nd", "2a", 0, 0, 0.2881], ["Al", "2a", 0, 0, 0.6504], ["O", "2a", 0, 0, 0.4788], ["O", "4b", 0, 0.5, 0.1382], ["N", "2a", 0, 0, 0.811]], "relaxed_in": "r²SCAN", "starting_structure": "a measured one from the Crystallography Open Database"}, "ground_state": {"method": "r²SCAN", "program": "our DFT code", "energy_above_hull_meV_per_atom": 22, "magnetic_order_without_4f_moments": "none"}, "notes_on_the_results": {"notes": ["The zone's boundary is listed only where a wave doubles the cell. The softest mode there has 87% of its kinetic energy on Nd, and moves the atoms mostly perpendicular to c. Nd moves furthest.", "The spectrum has no gap wider than 6 cm⁻¹."]}, "run_times": {"this_property": ["Our DFT code, r²SCAN single point, 13 runs (7 atoms, 288 k-points): 11 to 36 s each on 4 vCPUs, summing to 5.3 min.", "Our DFT code, r²SCAN single point, 70 runs: from 10 s (14 atoms, 144 k-points) to 57 s (56 atoms, 36 k-points) on 16 vCPUs, summing to 31 min.", "Our DFT code, r²SCAN DFPT permittivity and Born charges with their ground state (7 atoms, 243 k-points, 400-point k-mesh for the field's response in a reduced basis, 1,176-point k-mesh for the sum of the electric susceptibility): 2.7 min on 4 vCPUs (Intel Xeon).", "phonopy, phonon spectrum and thermal properties from given force constants (7 atoms): 2 s on 4 vCPUs (Intel Xeon).", "phonopy, phonon density of states from given force constants (7 atoms): 2 s on 4 vCPUs (Intel Xeon).", "phonopy, phonon dispersion from given force constants (7 atoms): 1 s on 4 vCPUs (Intel Xeon).", "Together these used 8.9 vCPU-hours."]}}